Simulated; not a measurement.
{"formula": "C8H8BrNO", "space_group": "P-1", "property": "band gap", "method": {"name": "HSE06, without phonons or spin–orbit coupling, but for the values that name the coupling", "program": "dft", "known_error": "In our tests on crystals of molecules or rare-gas atoms, HSE06's gap was 2 to 4.6 eV narrower than our G₀W₀'s and 3.8 narrower than one measured band gap, though 0.3 above one edge of absorption."}, "notes": ["HSE06's band edges were sought on its k-mesh, at points where the ground state's bands lie at or near their edges, and where its own levels pointed to a narrower gap. So a place that symmetry doesn't fix is usually taken from those bands, and is only rough.", "Coordinates of k are in the reciprocal axes of the conventional cell."], "values": {"band_gap_eV": 4.13, "gap_type": "indirect, but nearly direct", "valence_top_at": "zone-boundary point k = (0, 0.5, −0.5)", "conduction_bottom_at": "near k = (0.17, 0.33, 0.06)", "least_direct_gap_eV": 4.16, "least_direct_gap_at": "near k = (0.11, 0.39, 0.22)", "band_gap_with_spin_orbit_eV": 4.13}, "structure": {"cell": {"a": 9.109, "b": 9.099, "c": 10.891, "alpha": 100.34, "beta": 102.58, "gamma": 110.54}, "sites": [["C", "2i", 0.0209, 0.1633, 0.3447], ["C", "2i", 0.0329, 0.2006, 0.1243], ["C", "2i", 0.0976, 0.1837, 0.4751], ["C", "2i", 0.113, 0.2139, 0.2609], ["C", "2i", 0.1198, 0.31, 0.0521], ["C", "2i", 0.1875, 0.6071, 0.4977], ["C", "2i", 0.2333, 0.6047, 0.6274], ["C", "2i", 0.2474, 0.7544, 0.4678], ["C", "2i", 0.2685, 0.2529, 0.522], ["C", "2i", 0.2849, 0.2808, 0.3109], ["C", "2i", 0.2954, 0.6193, 0.9177], ["C", "2i", 0.3434, 0.7463, 0.7265], ["C", "2i", 0.3538, 0.8979, 0.5647], ["C", "2i", 0.3633, 0.2992, 0.4407], ["C", "2i", 0.4031, 0.893, 0.693], ["C", "2i", 0.3987, 0.7405, 0.8623], ["H", "2i", 0.0255, 0.1491, 0.5403], ["H", "2i", 0.0415, 0.3671, 0.0097], ["H", "2i", 0.1122, 0.8876, 0.6912], ["H", "2i", 0.1054, 0.4954, 0.4218], ["H", "2i", 0.1397, 0.2391, 0.9699], ["H", "2i", 0.173, 0.5449, 0.8492], ["H", "2i", 0.1846, 0.4897, 0.6506], ["H", "2i", 0.2367, 0.4055, 0.1156], ["H", "2i", 0.2898, 0.9991, 0.0858], ["H", "2i", 0.284, 0.6843, 1.0074], ["H", "2i", 0.2935, 0.0745, 0.9099], ["H", "2i", 0.3546, 0.5391, 0.9447], ["H", "2i", 0.3599, 0.3181, 0.2483], ["H", "2i", 0.3961, 1.0127, 0.5406], ["H", "2i", 0.4839, 1.0056, 0.7686], ["H", "2i", 0.4963, 0.3511, 0.4779], ["O", "2i", 0.1784, 0.9086, 0.0588], ["O", "2i", 0.406, 0.162, 0.9431], ["N", "2i", 0.1156, 0.9079, 0.9305], ["N", "2i", 0.4554, 0.1538, 0.0704], ["Br", "2i", 0.18, 0.7649, 0.293], ["Br", "2i", 0.3729, 0.2889, 0.7026]], "relaxed_in": "r²SCAN+rVV10", "starting_structure": "a measured one from the Crystallography Open Database"}, "ground_state": {"method": "r²SCAN+rVV10", "program": "dft", "energy_above_hull_meV_per_atom": 333, "band_gap_eV": 3.3, "magnetic_order": "none"}, "notes_on_the_results": {"notes": ["Spin–orbit coupling doesn't change the gap in r²SCAN on this structure, and so is taken not to change HSE06's."]}, "run_times": {"this_property": ["HSE06 single point with band energies (76 atoms, 8 k-points, bands at 6 k-points): 83 s on 32 vCPUs (Intel Xeon).", "r²SCAN single point, 2 runs (76 atoms): 16 s (18 k-points) and 33 s (48 k-points) on 16 vCPUs (Intel Xeon).", "r²SCAN single point with band energies, 2 runs (76 atoms, 18 k-points): 16 s (bands at 45 k-points) and 52 s (bands at 67 k-points) on 16 vCPUs.", "r²SCAN+SOC single point with band energies (76 atoms, 18 k-points, with a search for the band edges over many further k-points): 75 s on 16 vCPUs (Intel Xeon).", "Together these used 95 vCPU-minutes.", "Of these, the runs added for a study of the band edges with spin–orbit coupling (methods run: r²SCAN, r²SCAN+SOC) used 51 vCPU-minutes.", "A calculation may also rest on runs that weren't added for it."]}}